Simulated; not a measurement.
{"formula": "VPd9Au2", "space_group": "P4/mmm", "property": "orbital make-up of the electronic states", "method": {"name": "r²SCAN, with Löwdin's projections of the states", "program": "our DFT code", "known_error": "In our tests on 61 crystals, our DFT code and VASP agreed within 0.05 eV on a centre and 1 point on a share nine times in ten, but another choice of orbitals often changes a share by 10 to 60% of itself, and typically moves a centre by 0.1 eV, or by 0.3 for an early metal's d and 0.7 for a metal's p."}, "notes": ["Our DFT code projects the states on free atoms' orbitals, made orthogonal by Löwdin's method, and our own script averages over energy, so counts and shares are approximate.", "A shell's centre is the mean energy of the middle 80% of its filled states, over all its element's atoms, and its marks are the means around their 10% and 90% points. Its count includes its share of the bonds, so a formally empty shell has one too.", "Energies are from the Fermi level, and states are counted down to −12 eV, or −17 for V 3d. A shell may have gaps between its marks, so its centre is a mean and needn't be a level. Weight in a distant band can pull a mark far out, and the centre too.", "Densities of states are of both spins, and are converged to about 5%, except beside narrow peaks and in dips. Those at the Fermi level are averaged over about 0.1 eV, so beside a steep edge they take in its tail.", "The rest of the states lies in shells that aren't named, such as most elements' outer s, or in no orbital, as between the atoms. Most metals' empty p shells aren't projected on, so their neighbours' counts and shares take in part of that weight.", "These states are calculated without spin–orbit coupling, which would split Au 5d.", "The remaining notes are on the crystal's structure and ground state.", "r²SCAN can give a metal moments that are too large, or that the real one lacks, and can choose the wrong order."], "values": {"filled_shells": {"V 3d": {"electrons_per_atom": 3.6, "centre_eV": -2.15, "lower_mark_eV": -4.7, "upper_mark_eV": -0.2}, "Pd 4d": {"electrons_per_atom": 9.3, "centre_eV": -2.57, "lower_mark_eV": -4.9, "upper_mark_eV": -0.6}, "Au 5d": {"electrons_per_atom": 9.7, "centre_eV": -4.06, "lower_mark_eV": -5.4, "upper_mark_eV": -1.3}}, "states_at_the_fermi_level_per_eV_per_atom": 1.04, "mean_states_per_eV_per_atom_in_ranges_from_the_fermi_level": {"−1.5 to 0 eV": 1.58, "−0.3 to 0 eV": 1.41, "0 to 0.3 eV": 0.79, "0 to 1.5 eV": 0.54}, "shares_at_the_fermi_level_percent": {"Pd 4d": 73, "V 3d": 15, "Au 5d": 4, "the rest": 8}, "states_at_the_fermi_level_per_eV_per_atom_of_its_element": {"V 3d": 1.9, "Pd 4d": 1.01, "Au 5d": 0.26}}, "structure": {"cell": {"a": 3.926, "c": 11.829}, "sites": [["V", "1a", 0, 0, 0], ["Pd", "1c", 0.5, 0.5, 0], ["Pd", "2e", 0, 0.5, 0.5], ["Pd", "2h", 0.5, 0.5, 0.3273], ["Pd", "4i", 0, 0.5, 0.1568], ["Au", "2g", 0, 0, 0.3309]], "relaxed_in": "r²SCAN", "starting_structure": "a calculated one from the Alexandria database"}, "ground_state": {"method": "r²SCAN", "program": "our DFT code", "energy_above_hull_meV_per_atom": 14, "magnetic_order": "antiferromagnetic"}, "notes_on_the_results": {"notes": ["Within 1.5 eV of the Fermi level the density of states, per eV and atom and averaged over about 0.1 eV, is highest (2.06) at −1.40 eV. Within 1.5 eV of the Fermi level it is lowest (0.32) at +0.85 eV."]}, "run_times": {"this_property": ["Our DFT code, r²SCAN single point with density of states (24 atoms, 147 k-points, 864-point k-mesh for the density of states, spin-polarised): 20 min on 16 vCPUs (Intel Xeon)."]}}